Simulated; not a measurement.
{"formula": "Zr4InAlN2", "space_group": "P-6m2", "property": "orbital make-up of the electronic states", "method": {"name": "r²SCAN, with Löwdin's projections of the states", "program": "our DFT code", "known_error": "In our tests on 61 crystals, our DFT code and VASP agreed within 0.05 eV on a centre and 1 point on a share nine times in ten, but another choice of orbitals often changes a share by 10 to 60% of itself, and typically moves a centre by 0.1 eV, or by 0.3 for an early metal's d and 0.7 for a metal's p."}, "notes": ["Our DFT code projects the states on free atoms' orbitals, made orthogonal by Löwdin's method, and our own script averages over energy, so counts and shares are approximate.", "A shell's centre is the mean energy of the middle 80% of its filled states, over all its element's atoms, and its marks are the means around their 10% and 90% points. Its count includes its share of the bonds, so a formally empty shell has one too.", "What a shell has below the lowest energy that is counted, as in the 2s bands of N, O and F, is left out, so its count can be short.", "Energies are from the Fermi level, and states are counted down to −12 eV, or −17 for In 5s. A shell may have gaps between its marks, so its centre is a mean and needn't be a level. Weight in a distant band can pull a mark far out, and the centre too.", "Densities of states are of both spins, and are converged to about 5%, except beside narrow peaks and in dips. Those at the Fermi level are averaged over about 0.1 eV, so beside a steep edge they take in its tail.", "The rest of the states lies in shells that aren't named, such as most elements' outer s, or in no orbital, as between the atoms. Most metals' empty p shells aren't projected on, so their neighbours' counts and shares take in part of that weight.", "These states are calculated without spin–orbit coupling, which would split In 5p."], "structure": {"cell": {"a": 3.27, "c": 14.639}, "sites": [["Zr", "2g", 0, 0, 0.3424], ["Zr", "2h", "1/3", "2/3", 0.1698], ["In", "1a", 0, 0, 0], ["Al", "1d", "1/3", "2/3", 0.5], ["N", "2i", "2/3", "1/3", 0.2553]], "relaxed_in": "r²SCAN", "starting_structure": "a calculated one from the Open Quantum Materials Database"}, "values": {"filled_shells": {"Zr 4d": {"electrons_per_atom": 2.8, "centre_eV": -2.74, "lower_mark_eV": -5.9, "upper_mark_eV": -0.5}, "In 5s": {"electrons_per_atom": 1.1, "centre_eV": -5.68, "lower_mark_eV": -8.4, "upper_mark_eV": -2.6}, "In 5p": {"electrons_per_atom": 2.2, "centre_eV": -2.77, "lower_mark_eV": -6.7, "upper_mark_eV": -1.1}, "Al 3p": {"electrons_per_atom": 2.2, "centre_eV": -2.4, "lower_mark_eV": -5.9, "upper_mark_eV": -1.0}, "N 2p": {"electrons_per_atom": 4.0, "centre_eV": -5.36, "lower_mark_eV": -6.3, "upper_mark_eV": -4.4}}, "states_at_the_fermi_level_per_eV_per_atom": 0.36, "mean_states_per_eV_per_atom_in_ranges_from_the_fermi_level": {"−1.5 to 0 eV": 0.45, "−0.3 to 0 eV": 0.34, "0 to 0.3 eV": 0.41, "0 to 1.5 eV": 0.47}, "shares_at_the_fermi_level_percent": {"Zr 4d": 78, "Al 3p": 7, "In 5p": 5, "N 2p": 4, "the rest": 5}, "states_at_the_fermi_level_per_eV_per_atom_of_its_element": {"Zr 4d": 0.57, "In 5s": 0.01, "In 5p": 0.16, "Al 3p": 0.19, "N 2p": 0.057}}, "ground_state": {"method": "r²SCAN", "program": "our DFT code", "energy_above_hull_meV_per_atom": 31, "magnetic_order": "none"}, "notes_on_the_results": {"notes": ["Within 1.5 eV of the Fermi level the density of states, per eV and atom and averaged over about 0.1 eV, is highest (0.84) at the lower end of that range. Within 1.5 eV of the Fermi level it is lowest (0.27) at −0.75 eV."]}, "run_times": {"this_property": ["Our DFT code, r²SCAN single point with density of states (8 atoms, 507 k-points, 2,645-point k-mesh for the density of states): 50 s on 4 vCPUs (AMD EPYC)."]}}